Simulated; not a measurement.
{"formula": "MgPtSn", "space_group": "Pnma", "property": "relaxed structure and formation energy", "method": {"name": "r²SCAN", "program": "our DFT code", "known_error": "On alloys and other crystals with few anions or none in our tests, it missed measured formation enthalpies by 0.05 eV per atom and volumes by 1.5% on average. Its competing phases and elements may have used any of our builds. Put on one zero, their energies agreed within 0.13 meV per atom in nine of ten, but about one magnetic run in fifty ended in another state."}, "notes": ["The values with spin–orbit coupling rest on a further run, with no atom moved. All the others leave it out. In our tests on six compounds, our DFT code and VASP differed by 0.01 eV per atom on average in the coupling's effect on the formation energy.", "The hull is built from a list of measured and predicted phases of these elements, in the same method. Most of those were relaxed by a learned potential and then loosely by DFT, which in a few left the potential's cell as it was.", "In our tests the cohesive energies of 22 transition metals missed by 0.4 eV per atom on average, and a compound carries its elements' errors in proportion.", "The states at the Fermi level are averaged over about 0.1 eV.", "The formation energy is relative to hcp Mg, fcc Pt and grey Sn.", "r²SCAN puts grey tin, the reference for Sn, about 0.1 eV per atom too far below white tin, the metal (against the real difference in Mehl et al., arXiv:2010.07168). So a metal's formation energy can be about 0.1 eV too high for each Sn atom, as our fit to measured intermetallics also finds, with a wide scatter. That changes its energy above the hull only where elemental Sn is a competing phase."], "caution": "Some of these results are doubtful; see the notes after them.", "structure": {"cell": {"a": 6.742, "b": 4.039, "c": 8.621}, "sites": [["Mg", "4c", -0.0197, 0.25, 0.1778], ["Pt", "4c", 0.2206, 0.25, 0.6486], ["Sn", "4c", 0.3283, 0.25, 0.9451]], "relaxed_in": "r²SCAN", "before_relaxation": {"source": "a guess, made by putting other elements into a known structure and scaling its cell", "space_group": "Pnma", "cell": {"a": 6.981, "b": 4.383, "c": 7.695}, "sites": [["Mg", "4c", 0.0063, 0.25, 0.1833], ["Pt", "4c", 0.1766, 0.25, 0.5678], ["Sn", "4c", 0.2987, 0.25, 0.8844]]}}, "values": {"formation_energy_eV_per_atom": -0.639, "energy_above_hull_meV_per_atom": 92, "cohesive_energy_eV_per_atom": 4.19, "band_gap_eV": 0.0, "states_at_fermi_level_per_eV_per_atom": 0.25, "unenhanced_sommerfeld_coefficient_mJ_per_K2_per_mol_of_atoms": 0.59, "density_g_per_cm3": 9.57, "volume_Å3_per_atom": 19.56, "magnetic_order": "none", "formation_energy_with_spin_orbit_eV_per_atom": -0.615, "band_gap_with_spin_orbit_eV": 0.0, "states_at_fermi_level_with_spin_orbit_per_eV_per_atom": 0.25, "dimensions_of_bonding": 3, "is_polar": false, "nearest_neighbours_Å": {"Pt–Sn": 2.66, "Mg–Pt": 2.86}, "neighbours": {"Mg": "5 Pt (4 at 2.86 and 1 at 3.31 Å) and 6 Sn (3 at 3.09, 2 at 3.33 and 1 at 3.41 Å)", "Pt": "4 Sn (1 at 2.66, 2 at 2.70 and 1 at 2.77 Å) and 5 Mg (4 at 2.86 and 1 at 3.31 Å)", "Sn": "4 Pt (1 at 2.66, 2 at 2.70 and 1 at 2.77 Å), 6 Mg (3 at 3.09, 2 at 3.33 and 1 at 3.41 Å) and 2 Sn at 3.21 Å [distorted cuboctahedron]"}, "shortest_distances_of_other_pairs_Å": {"Mg–Mg": 3.59, "Pt–Pt": 3.8}, "lowest_mixture_of_other_formulas": [{"formula": "Mg4Pt5Sn6", "space_group": "R3m", "share_of_atoms": 0.769, "formation_energy_eV_per_atom": -0.687, "structure_is_from": "the Materials Project"}, {"formula": "Mg3Pt2", "space_group": "C2/c", "share_of_atoms": 0.128, "formation_energy_eV_per_atom": -0.82, "structure_is_from": "our own calculations"}, {"formula": "Mg2PtSn", "space_group": "Cmc2_1", "share_of_atoms": 0.103, "formation_energy_eV_per_atom": -0.617, "structure_is_by_analogy": true}], "energy_above_that_mixture_meV_per_atom": 58}, "notes_on_the_results": {"notes": ["DFT reaches this structure both by itself and after a learned potential has taken the relaxation's first steps. No distortion of lower symmetry was looked for, except any that an order of spins or orbitals brings, so the crystal may be unstable against one.", "The crystal's relaxation moved far from the starting structure.", "The crystal lies 92 meV per atom above another structure of this formula, one from OQMD in space group F-43m. That structure has a formation energy of −0.731 eV per atom and 20.8 Å³ per atom, and is listed with 3 atoms in its primitive cell. On its own mesh of k-points, that structure's gap is zero in r²SCAN.", "No lower state came from starting with parallel spins."]}, "run_times": {"relaxation_and_ground_state": ["The learned potential PET-MAD, first guess at the structure, which DFT may not use (12 atoms): 12 s on 4 vCPUs (AMD EPYC).", "Our DFT code, r²SCAN single point, 6 runs (12 atoms): from 13 s (144 k-points, light settings) to 43 s (144 k-points, spin-polarised, light settings) on 4 vCPUs (Intel Xeon), summing to 2.8 min.", "Our DFT code, r²SCAN relaxation, 2 runs (12 atoms): 21 s (360 k-points, 5 steps) and 23 s (168 k-points, 10 steps) on 16 vCPUs (Intel Xeon).", "Our DFT code, r²SCAN relaxation, 2 runs (12 atoms): 22 s (60 k-points, 4 steps) and 42 s (72 k-points, 9 steps) on 4 vCPUs (Intel Xeon).", "Our DFT code, r²SCAN single point with band energies (12 atoms, 200 k-points, bands at 198 k-points): 15 s on 16 vCPUs (Intel Xeon).", "Our DFT code, r²SCAN single point with density of states (12 atoms, 108 k-points, 864-point k-mesh for the density of states): 15 s on 16 vCPUs (Intel Xeon).", "Our DFT code, r²SCAN+SOC single point with density of states (12 atoms, 108 k-points, 864-point k-mesh for the density of states): 50 s on 16 vCPUs (Intel Xeon).", "Together these used 49 vCPU-minutes."]}}